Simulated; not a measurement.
{"formula": "Ag5PS4Br2", "space_group": "Amm2", "property": "band gap", "method": {"name": "HSE06, without phonons or spin–orbit coupling, but for the values that name the coupling", "program": "dft", "known_error": "In our tests on 80 compounds of Cu or Ag, HSE06 missed the measured gap by 0.35 eV on average, and was usually too narrow."}, "notes": ["HSE06's band edges were sought on its k-mesh, at points where the ground state's bands lie at or near their edges, and where its own levels pointed to a narrower gap. So a place that symmetry doesn't fix is usually taken from those bands, and is only rough.", "Coordinates of k are in the reciprocal axes of the conventional cell."], "values": {"band_gap_eV": 2.44, "gap_type": "indirect", "valence_top_at": "near k = (0, 1, 0.14)", "conduction_bottom_at": "Γ", "least_direct_gap_eV": 2.74, "least_direct_gap_at": "Γ", "band_gap_with_spin_orbit_eV": 2.43}, "structure": {"cell": {"a": 7.507, "b": 11.288, "c": 6.387}, "sites": [["Ag", "2a", 0, 0, 0], ["Ag", "8f", 0.2892, 0.1922, 0.4365], ["P", "2b", 0.5, 0, 0.0388], ["S", "4c", 0.2761, 0, 0.2288], ["S", "4e", 0.5, 0.1447, 0.8403], ["Br", "4d", 0, 0.1693, 0.6883]], "relaxed_in": "r²SCAN", "starting_structure": "a calculated one, made by putting other elements into a structure from the Materials Project or the Crystallography Open Database and relaxing it with the learned potential PET-OMat"}, "ground_state": {"method": "r²SCAN", "program": "dft", "energy_above_hull_meV_per_atom": 0, "band_gap_eV": 1.74, "magnetic_order": "none"}, "notes_on_the_results": {"notes": ["The gap with spin–orbit coupling is HSE06's, less the 0.01 eV that the coupling takes from the gap in r²SCAN on this structure."]}, "run_times": {"this_property": ["HSE06 single point with band energies (12 atoms, 36 k-points, bands at 5 k-points): 18 s on 16 vCPUs (AMD EPYC).", "r²SCAN+SOC single point with band energies (12 atoms, 36 k-points, with a search for the band edges over many further k-points): 47 s on 16 vCPUs (Intel Xeon).", "Together these used 17 vCPU-minutes.", "Of these, the runs added for a study of the band edges with spin–orbit coupling (methods run: r²SCAN+SOC) used 13 vCPU-minutes.", "A calculation may also rest on runs that weren't added for it."]}}